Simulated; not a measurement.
{"formula": "Nb2NiGa3", "space_group": "P6_3/mmc", "property": "electric field gradients and quadrupole couplings", "method": {"name": "r²SCAN", "program": "our DFT code", "known_error": "In our tests on 74 crystals, 83 quadrupole couplings of various elements lay typically 10% from the measured ones, and within 25% four times in five, though small ones can be far off."}, "notes": ["The gradients are for atoms at rest. Vzz is the tensor's principal value of largest size. A coupling is the size of eQVzz/h, for the isotope's tabulated quadrupole moment Q (Stone, IAEA, INDC(NDS)-0833, 2021).", "The gradient at Ni is less sure than the known error says. In our repeats of gradients over 0.3 × 10²¹ V/m² that passed our other checks, our DFT code's and VASP's sizes differed by over a quarter at 17 of 48 sites of Ni and 12 of 44 of Ir, against 4% of all others."], "caution": "Some of these results are doubtful; see the notes after them.", "values": {"sites": {"Nb": {"Vzz_1e21_V_per_m2": -2.43, "asymmetry": 0.0, "isotope": "93Nb", "quadrupole_coupling_size_MHz": 18.8, "highest_NQR_line_MHz": 3.14}, "Ni": {"Vzz_1e21_V_per_m2": 1.32, "asymmetry": 0.0, "isotope": "61Ni", "quadrupole_coupling_size_MHz": 5.16, "highest_NQR_line_MHz": 2.58}, "Ga": {"Vzz_1e21_V_per_m2": -5.71, "asymmetry": 0.73, "Vzz_axis": "along c", "isotope": "69Ga", "quadrupole_coupling_size_MHz": 23.6, "highest_NQR_line_MHz": 12.8}}}, "structure": {"cell": {"a": 5.078, "c": 7.806}, "sites": [["Nb", "4f", "1/3", "2/3", 0.0694], ["Ni", "2a", 0, 0, 0], ["Ga", "6h", 0.8313, 0.6626, 0.25]], "relaxed_in": "r²SCAN", "starting_structure": "a calculated one from the Alexandria database"}, "ground_state": {"method": "r²SCAN", "program": "our DFT code", "energy_above_hull_meV_per_atom": 0, "magnetic_order": "none"}, "notes_on_the_results": {"notes": ["By Löwdin's projections, Ga's p orbital along the axis of Vzz holds 0.95 electrons, and the two across it 0.75 each on average. These counts move charge from anions to cations, so they compare only between sites with like neighbours, and to about 0.03 electron. In our tests an imbalance of under 0.2 electron followed the gradient poorly.", "At Nb and Ni, a coarser mesh of k-points may change the gradient by up to a quarter, or by 0.04 × 10²¹ V/m² where it is small."]}, "run_times": {"this_property": ["Our DFT code, r²SCAN single point with electric field gradients (12 atoms, 1,352 k-points): 13 s on 16 vCPUs (AMD EPYC).", "Our DFT code, r²SCAN single point with electric field gradients (12 atoms, 700 k-points): 17 s on 4 vCPUs (AMD EPYC).", "Our DFT code, r²SCAN single point (12 atoms, 700 k-points): 28 s on 4 vCPUs (AMD EPYC).", "Together these used 6.5 vCPU-minutes."]}}